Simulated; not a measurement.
{"formula": "BaNiReO6", "space_group": "C2", "property": "refractive index and optical absorption", "method": {"name": "r²SCAN+U by independent particles, moved to HSE06's gap, without excitons, local fields, phonons or spin–orbit coupling", "program": "dft", "known_error": "We have no test on magnets, and in our tests on 54 other crystals with direct gaps over 1.2 eV, it missed the refractive index measured below the gap by 3% on average."}, "notes": ["The onsets share the error of HSE06's gap. In our tests on 44 magnetic insulators of 3d metals, HSE06 missed the measured gap, mostly an edge of absorption, by 0.7 eV on average, and was usually too wide.", "Coordinates of k are in the reciprocal axes of the conventional cell.", "The remaining notes are on the crystal's structure and ground state.", "In our tests on oxides, the gap in r²SCAN with a U missed measured ones by 0.5 eV on average, and was about as often too wide as too narrow.", "r²SCAN+U can choose the wrong magnetic order, or give one to a crystal that really has none."], "caution": "Some of these results are doubtful; see the notes after them.", "values": {"refractive_index_at_long_wavelengths": 2.23, "electronic_permittivity": 4.99, "refractive_index_at_589_nm": 2.38, "refractive_index_at_589_nm_by_polarisation": {"at 21° from c": 2.18, "at 23° from a": 2.46, "along b": 2.48}, "birefringence_at_long_wavelengths": 0.22, "birefringence_at_589_nm": 0.302, "abbe_number": null, "onset_of_direct_absorption_at_1_per_μm_eV": 2.76, "onset_above_band_gap_eV": 0.2, "onset_of_direct_absorption_at_10_per_μm_eV": 3.39, "direct_absorption_at_589_nm_per_μm": 0, "efficiency_of_an_ideal_solar_cell_0.5_μm_thick_by_direct_absorption_percent": 5.7}, "structure": {"cell": {"a": 5.242, "b": 8.769, "c": 5.666, "beta": 92.13}, "sites": [["Ba", "2a", 0, 0, 0], ["Ni", "2b", 0, 0.6793, 0.5], ["Re", "2b", 0, 0.3428, 0.5], ["O", "4c", 0.1089, 0.517, 0.6848], ["O", "4c", 0.1765, 0.2227, 0.71], ["O", "4c", 0.2014, 0.824, 0.6741]], "relaxed_in": "r²SCAN+U (U = 2.4 eV on Ni)", "starting_structure": "a calculated one from the Alexandria database"}, "ground_state": {"method": "r²SCAN+U", "program": "dft", "energy_above_hull_meV_per_atom": 95, "magnetic_order": "ferromagnetic", "kind_of_order_is_decided_in_this_method": false}, "notes_on_the_results": {"notes": ["Every transition is moved up by 1.38 eV, which makes the least direct gap 2.74 eV, as in HSE06. The band gap in HSE06 is 2.55 eV, and without phonons nothing is absorbed between the two.", "The transition across r²SCAN+U's least direct gap, at the zone-boundary point k = (0, 1, 0.5), is weak: its Kane energy 2|p|²/m is 0.13 eV, as a mean over polarisations. The first transition at that point whose mean Kane energy is 1 eV or more lies 1.28 eV higher.", "Some polarisation reaches 1 per μm at 2.74 eV, and at 2.85 eV all of them do, a spread of 0.11 eV. The first polarisation lies at 15° from a and the last nearly perpendicular to the ab plane, 78° apart.", "Up to 10 eV, the mean ε₂, smoothed by 0.1 eV, has peaks of 0.79 at 2.9 eV, 3.3 at 3.6 eV, 6.1 at 4.4 eV and 6.5 at 5.0 eV.", "The mean index rises by 0.1476 from 656 to 486 nm, for an Abbe number of 9.3, which doesn't count, since the crystal absorbs at or near those wavelengths.", "Sunlight (AM1.5G) offers 5.6 mA/cm² above the band gap of 2.55 eV, of which a film 500 nm thick on a mirror, with no reflection at its front, absorbs 2.8 by direct transitions. With only the radiative loss of a perfect absorber with that gap, a film's efficiency would be 5.7%. That is as uncertain as the absorption near the edge.", "The shift exceeds the gap that it corrects, so the strength of the absorption near the edge is uncertain. Where that absorption is strong, the index is uncertain too, even at long wavelengths. In a magnet one shift for all transitions is crude, and those within an ion's own shell, which colour many such crystals, are missing. If p, d or f levels of Re form a band edge, spin–orbit coupling mixes them, which can brighten a weak or forbidden transition, though not one that parity forbids, and can shrink the spread between polarisations.", "The remaining notes are on the crystal's structure and ground state.", "The magnetic order is undecided, since the lowest states are too close to rank with confidence.", "The gap depends on the order: in r²SCAN+U and on the same k-points, another state, with opposed spins and no net moment, has a gap that is 0.14 eV wider."]}, "run_times": {"this_property": ["HSE06 single point with band energies (9 atoms, 63 k-points, bands at 8 k-points, spin-polarised): 48 s on 16 vCPUs (Intel Xeon).", "r²SCAN+U single point with independent-particle optics (9 atoms, 360 k-points, 180-point k-mesh for the optics, 84 bands, k·p interpolation between the k-points, spin-polarised): 58 s on 16 vCPUs (Intel Xeon).", "r²SCAN+U single point with independent-particle optics (9 atoms, 360 k-points, 1 k-point for the optics, 28 empty bands, spin-polarised): 97 s on 16 vCPUs (Intel Xeon).", "Together these used 54 vCPU-minutes."]}}